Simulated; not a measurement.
{"formula": "C15H13NO4", "space_group": "P-1", "property": "electric field gradients and quadrupole couplings", "method": {"name": "r²SCAN+rVV10", "program": "dft", "known_error": "In our tests on 74 crystals, 83 quadrupole couplings of various elements lay typically 10% from the measured ones, and within 25% four times in five, though small ones can be far off."}, "notes": ["The gradients are for atoms at rest. Vzz is the tensor's principal value of largest size. A coupling is the size of eQVzz/h, for the isotope's tabulated quadrupole moment Q (Stone, IAEA, INDC(NDS)-0833, 2021). A site's number counts its element's sites in the structure's order.", "Our tests had no ²H, and no ¹⁴N in a molecule. Where water or a CH₃, NH₃ or NH₄ group turns, a measured coupling is an average, and can be far smaller.", "The remaining notes are on the crystal's structure and ground state.", "In a crystal of molecules, the gap in r²SCAN+rVV10 was typically 35 to 45% narrower than by G₀W₀ in our tests."], "caution": "Some of these results are doubtful; see the notes after them.", "structure": {"cell": {"a": 6.394, "b": 9.963, "c": 10.247, "alpha": 110.79, "beta": 101.95, "gamma": 96.83}, "sites": [["C", "2i", 0.0339, 0.2335, 0.4841], ["C", "2i", -0.0022, 0.7421, 0.6523], ["C", "2i", 0.08, 0.21, 0.1163], ["C", "2i", 0.0706, 0.7082, 0.9153], ["C", "2i", 0.1185, 0.195, 0.249], ["C", "2i", 0.1229, 0.8683, 0.3619], ["C", "2i", 0.1492, 0.6605, 0.6844], ["C", "2i", 0.1396, 0.8407, 0.4927], ["C", "2i", 0.183, 0.6432, 0.8155], ["C", "2i", 0.2388, 0.2864, 0.5931], ["C", "2i", 0.255, 0.262, 0.7221], ["C", "2i", 0.4238, 0.3673, 0.5804], ["C", "2i", 0.3778, 0.5952, 0.1785], ["C", "2i", 0.4467, 0.321, 0.8358], ["C", "2i", 0.3876, 0.5736, 0.3072], ["H", "2i", 0.094, 0.1601, 0.8283], ["H", "2i", 0.1015, 0.6992, 1.0196], ["H", "2i", 0.2349, 0.1319, 0.2749], ["H", "2i", 0.2779, 0.0847, 0.0474], ["H", "2i", 0.2394, 0.6115, 0.6076], ["H", "2i", 0.3, 0.5793, 0.84], ["H", "2i", 0.2314, 0.5442, 0.0891], ["H", "2i", 0.2471, 0.5098, 0.3177], ["H", "2i", 0.4143, 0.3837, 0.4805], ["H", "2i", 0.4408, 0.9474, 0.5658], ["H", "2i", 0.4529, 0.3007, 0.9336], ["H", "2i", 0.365, -0.0519, 0.1761], ["H", "2i", 0.4379, 0.9506, 0.8247], ["O", "2i", 0.184, 0.1465, 0.0152], ["O", "2i", 0.2831, 0.9359, 0.3418], ["O", "2i", 0.3321, 0.8928, 0.5934], ["O", "2i", 0.4263, -0.0167, 0.1118], ["N", "2i", 0.0754, 0.1828, 0.737]], "relaxed_in": "r²SCAN+rVV10", "starting_structure": "a measured one from the Crystallography Open Database"}, "values": {"sites": {"C1": {"Vzz_1e21_V_per_m2": 2.08, "asymmetry": 0.28}, "C2": {"Vzz_1e21_V_per_m2": 2.39, "asymmetry": 0.6}, "C3": {"Vzz_1e21_V_per_m2": -3.6, "asymmetry": 0.04}, "C4": {"Vzz_1e21_V_per_m2": 1.86, "asymmetry": 0.38}, "C5": {"Vzz_1e21_V_per_m2": 1.99, "asymmetry": 0.19}, "C6": {"Vzz_1e21_V_per_m2": 2.45, "asymmetry": 0.84}, "C7": {"Vzz_1e21_V_per_m2": 2.21, "asymmetry": 0.17}, "C8": {"Vzz_1e21_V_per_m2": -2.78, "asymmetry": 0.36}, "C9": {"Vzz_1e21_V_per_m2": 3.07, "asymmetry": 0.08}, "C10": {"Vzz_1e21_V_per_m2": 2.06, "asymmetry": 0.4}, "C11": {"Vzz_1e21_V_per_m2": -2.82, "asymmetry": 0.09}, "C12": {"Vzz_1e21_V_per_m2": 2.72, "asymmetry": 0.29}, "C13": {"Vzz_1e21_V_per_m2": 2.83, "asymmetry": 0.15}, "C14": {"Vzz_1e21_V_per_m2": 2.33, "asymmetry": 0.37}, "C15": {"Vzz_1e21_V_per_m2": 2.85, "asymmetry": 0.09}, "H1": {"Vzz_1e21_V_per_m2": 2.95, "asymmetry": 0.17, "isotope": "2H", "quadrupole_coupling_size_MHz": 0.204, "highest_NQR_line_MHz": 0.162}, "H2": {"Vzz_1e21_V_per_m2": 2.91, "asymmetry": 0.08, "isotope": "2H", "quadrupole_coupling_size_MHz": 0.201, "highest_NQR_line_MHz": 0.155}, "H3": {"Vzz_1e21_V_per_m2": 2.87, "asymmetry": 0.09, "isotope": "2H", "quadrupole_coupling_size_MHz": 0.198, "highest_NQR_line_MHz": 0.153}, "H4": {"Vzz_1e21_V_per_m2": 2.64, "asymmetry": 0.17, "isotope": "2H", "quadrupole_coupling_size_MHz": 0.183, "highest_NQR_line_MHz": 0.145}, "H5": {"Vzz_1e21_V_per_m2": 2.93, "asymmetry": 0.08, "isotope": "2H", "quadrupole_coupling_size_MHz": 0.202, "highest_NQR_line_MHz": 0.156}, "H6": {"Vzz_1e21_V_per_m2": 2.86, "asymmetry": 0.06, "isotope": "2H", "quadrupole_coupling_size_MHz": 0.197, "highest_NQR_line_MHz": 0.151}, "H7": {"Vzz_1e21_V_per_m2": 2.91, "asymmetry": 0.05, "isotope": "2H", "quadrupole_coupling_size_MHz": 0.201, "highest_NQR_line_MHz": 0.153}, "H8": {"Vzz_1e21_V_per_m2": 2.85, "asymmetry": 0.07, "isotope": "2H", "quadrupole_coupling_size_MHz": 0.197, "highest_NQR_line_MHz": 0.151}, "H9": {"Vzz_1e21_V_per_m2": 2.87, "asymmetry": 0.07, "isotope": "2H", "quadrupole_coupling_size_MHz": 0.198, "highest_NQR_line_MHz": 0.152}, "H10": {"Vzz_1e21_V_per_m2": 3.53, "asymmetry": 0.11, "isotope": "2H", "quadrupole_coupling_size_MHz": 0.244, "highest_NQR_line_MHz": 0.19}, "H11": {"Vzz_1e21_V_per_m2": 2.82, "asymmetry": 0.09, "isotope": "2H", "quadrupole_coupling_size_MHz": 0.195, "highest_NQR_line_MHz": 0.15}, "H12": {"Vzz_1e21_V_per_m2": 3.71, "asymmetry": 0.12, "isotope": "2H", "quadrupole_coupling_size_MHz": 0.256, "highest_NQR_line_MHz": 0.2}, "H13": {"Vzz_1e21_V_per_m2": 4.18, "asymmetry": 0.09, "isotope": "2H", "quadrupole_coupling_size_MHz": 0.289, "highest_NQR_line_MHz": 0.223}, "O1": {"Vzz_1e21_V_per_m2": 14.4, "asymmetry": 0.71, "isotope": "17O", "quadrupole_coupling_size_MHz": 8.92, "highest_NQR_line_MHz": 2.47}, "O2": {"Vzz_1e21_V_per_m2": -12.0, "asymmetry": 0.85, "isotope": "17O", "quadrupole_coupling_size_MHz": 7.41, "highest_NQR_line_MHz": 2.01}, "O3": {"Vzz_1e21_V_per_m2": 14.8, "asymmetry": 0.66, "isotope": "17O", "quadrupole_coupling_size_MHz": 9.19, "highest_NQR_line_MHz": 2.57}, "O4": {"Vzz_1e21_V_per_m2": -14.2, "asymmetry": 0.84, "isotope": "17O", "quadrupole_coupling_size_MHz": 8.81, "highest_NQR_line_MHz": 2.39}, "N": {"Vzz_1e21_V_per_m2": -5.54, "asymmetry": 0.35, "Vzz_axis": "at 89° to the line to its nearest atom, an H", "isotope": "14N", "quadrupole_coupling_size_MHz": 2.74, "highest_NQR_line_MHz": 2.29}}}, "ground_state": {"method": "r²SCAN+rVV10", "program": "dft", "energy_above_hull_meV_per_atom": 165, "magnetic_order": "none"}, "notes_on_the_results": {"notes": ["By Löwdin's projections, N's p orbital along the axis of Vzz holds 1.53 electrons, and the two across it 1.25 each on average. These counts move charge from anions to cations, so they compare only between sites with like neighbours, and to about 0.03 electron. In our tests such counts followed large changes of a gradient, but not always those of about 10%.", "Where the asymmetry is near 1, Vzz's sign and axis say little.", "The remaining notes are on the crystal's structure and ground state.", "The crystal's relaxation moved far from the starting structure.", "Its volume ends 9% smaller and its cell's a ends 8% shorter than in the measured structure from which it began. The calculation leaves out thermal and zero-point expansion."]}, "run_times": {"this_property": ["r²SCAN+rVV10 single point with electric field gradients (66 atoms, 96 k-points): 24 s on 16 vCPUs (AMD EPYC).", "r²SCAN+rVV10 single point (66 atoms, 96 k-points): 1.8 min on 16 vCPUs (Intel Xeon).", "Together these used 35 vCPU-minutes."]}}